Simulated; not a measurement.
{"formula": "Cu2CrO4", "space_group": "I4_1/amd", "property": "orbital make-up of the electronic states", "method": {"name": "r²SCAN+U (U = 3 eV on Cu and 1 eV on Cr), with Löwdin's projections of the states", "program": "our DFT code", "known_error": "In our tests on eleven compounds of Cr to Ni, VASP's U, which acts on other orbitals than our DFT code's, gave the d states 1 to 9 points more of the valence edge, in one made the lowest empty state another band's, and moved the d states' centre up by up to 0.4 eV and the anion's p down by up to 0.6 in the five where those were compared, while another choice of orbitals often changes a share by 10 to 60% of itself."}, "notes": ["Our DFT code projects the states on free atoms' orbitals, made orthogonal by Löwdin's method, and our own script averages over energy, so counts and shares are approximate.", "A shell's centre is the mean energy of the middle 80% of its filled states, over all its element's atoms, and its marks are the means around their 10% and 90% points. Its count includes its share of the bonds, so a formally empty shell has one too.", "What a shell has below the lowest energy that is counted, as in the 2s bands of N, O and F, is left out, so its count can be short.", "Energies are from the valence-band top, and states are counted down to −12 eV. A shell may have gaps between its marks, so its centre is a mean and needn't be a level. Weight in a distant band can pull a mark far out, and the centre too.", "The U lowers the filled states of the shell that it acts on and raises the empty ones, so these figures depend on its size.", "The shares of the highest filled and the lowest empty state are means over any states that are degenerate with them. Those within 0.3 eV can differ, since a flatter band nearby can outweigh that state.", "The rest of the states lies in shells that aren't named, such as most elements' outer s, or in no orbital, as between the atoms. Most metals' empty p shells aren't projected on, so their neighbours' counts and shares take in part of that weight.", "The remaining notes are on the crystal's structure and ground state.", "In our tests on ten oxides and oxychlorides of divalent Cu, the gap in r²SCAN with a U missed measured ones by 0.4 eV on average, and was from 1.0 too narrow to 0.4 too wide.", "r²SCAN+U can choose the wrong magnetic order, or give one to a crystal that really has none.", "With a U, an order of the d orbitals can distort a crystal far more than it really does."], "caution": "The crystal's structure or ground state is in some doubt; see the notes after the results.", "structure": {"origin_choice": 2, "cell": {"a": 5.591, "c": 9.481}, "sites": [["Cu", "8c", 0, 0, 0], ["Cr", "4b", 0, 0.25, 0.375], ["O", "16h", 0, 0.0057, 0.7359]], "relaxed_in": "r²SCAN+U (U = 3 eV on Cu and 1 eV on Cr)", "starting_structure": "a calculated one from the Open Quantum Materials Database"}, "values": {"filled_shells": {"Cu 3d": {"electrons_per_atom": 9.2, "centre_eV": -4.61, "lower_mark_eV": -7.0, "upper_mark_eV": -2.7}, "Cr 3d": {"electrons_per_atom": 4.0, "centre_eV": -4.28, "lower_mark_eV": -6.9, "upper_mark_eV": -1.1}, "O 2p": {"electrons_per_atom": 5.0, "centre_eV": -4.65, "lower_mark_eV": -7.1, "upper_mark_eV": -2.0}}, "shares_within_0.3_eV_of_the_valence_band_top_percent": {"O 2p": 56, "Cr 3d": 34, "Cu 3d": 8, "the rest": 3}, "shares_within_0.3_eV_of_the_conduction_band_bottom_percent": {"Cu 3d": 49, "Cr 3d": 27, "O 2p": 17, "the rest": 8}, "shares_of_the_highest_filled_state_percent": {"O 2p": 58, "Cr 3d": 31, "Cu 3d": 9, "the rest": 2}, "shares_of_the_lowest_empty_state_percent": {"Cu 3d": 52, "Cr 3d": 28, "O 2p": 11, "the rest": 9}}, "ground_state": {"method": "r²SCAN+U", "program": "our DFT code", "energy_above_hull_meV_per_atom": 97, "magnetic_order": "ferrimagnetic"}, "notes_on_the_results": {"notes": ["The remaining notes are on the crystal's structure and ground state.", "The crystal's relaxation moved far from the starting structure.", "The crystal's relaxation began in space group Fd-3m with 14 atoms in the primitive cell, and didn't keep that symmetry.", "The electrons with a U may settle in several states, and this is the lowest that a search found in this cell."]}, "run_times": {"this_property": ["Our DFT code, r²SCAN+U single point with density of states (14 atoms, 8×8×8 k-mesh, 12×12×12 k-mesh for the density of states, spin-polarised): 56 s on 16 vCPUs (Intel Xeon)."]}}